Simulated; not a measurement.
{"formula": "HfNb2C2", "space_group": "Immm", "property": "surface energy and work function", "of": {"face": "(0 1 1)", "termination": "Nb, with C at 0.60 Å beneath it as cut"}, "method": {"name": "r²SCAN on a slab", "program": "dft", "known_error": "In our r²SCAN tests, work functions were 0.2 eV too low on average and up to 0.7 (37 faces of 16 crystals), and five elements' mean surface energies within 21% of measurement; compounds' are untested."}, "notes": ["The surface stress is rough: in our test on one face of a metal, it went from 0.8 to 1.9 N/m with the mesh and the thickness.", "The cut breaks 23.0 Hf–Nb (3.27 Å), 11.5 Nb–C (2.19 Å) and 11.5 Nb–Nb (3.00 Å) bonds per nm², for the two new faces together.", "The slab is bare and stoichiometric. A learned potential (PET-OMat) chose its cut and starting positions, from which r²SCAN relaxed it. A reconstruction may have been missed, and no other thickness was tried.", "The values leave out spin–orbit coupling."], "values": {"surface_energy_J_per_m2": 2.61, "work_function_eV": 3.55, "tensile_surface_stress_averaged_over_directions_N_per_m": 2.5, "outer_atoms_move_out_from_slab_middle_A": {"Nb": -0.13}}, "structure": {"cell": {"a": 3.224, "b": 4.368, "c": 9.864}, "sites": [["Hf", "2a", 0, 0, 0], ["Nb", "4i", 0, 0, 0.3148], ["C", "4j", 0.5, 0, 0.1655]], "relaxed_in": "r²SCAN", "starting_structure": "a calculated one from the Alexandria database", "slab": {"atoms": 20, "thickness_A": 16.0, "surface_cell": {"a": 3.22, "b": 5.63, "gamma": 73.4}}}, "ground_state": {"method": "r²SCAN", "program": "dft", "energy_above_hull_meV_per_atom": 45, "magnetic_order": "none"}, "run_times": {"this_property": ["The learned potential PET-OMat, first guess at the structure, which DFT may not use (5 atoms): 11 s on 4 vCPUs (AMD EPYC).", "The learned potential PET-OMat, screening and relaxations of candidate slabs, 3 runs (at most 112 atoms): from 27 s (1 face) to 2.5 min (14 faces) on 16 vCPUs (AMD EPYC), summing to 3.4 min.", "r²SCAN relaxation in a fixed cell (30 atoms, 45 k-points, cell with vacuum, 6 steps): 38 s on 16 vCPUs (AMD EPYC).", "r²SCAN single point, 2 runs: 38 s (10 atoms, 1,638 k-points) and 74 s (30 atoms, 104 k-points, cell with vacuum) on 16 vCPUs (Intel Xeon).", "r²SCAN single point, 2 runs (5 atoms): 43 s (2,890 k-points) and 96 s (3,016 k-points) on 4 vCPUs (Intel Xeon).", "r²SCAN relaxation in a fixed cell, 3 runs (cell with vacuum): from 18 s (15 atoms, 108 k-points, 5 steps) to 49 s (20 atoms, 84 k-points, 6 steps) on 16 vCPUs (Intel Xeon), summing to 1.8 min.", "r²SCAN single point, 3 runs (cell with vacuum): from 53 s (15 atoms, 221 k-points) to 67 s (20 atoms, 170 k-points) on 16 vCPUs (Intel Xeon), summing to 3.1 min.", "r²SCAN single point (5 atoms, 3,094 k-points): 2.6 min on 4 vCPUs (Intel Xeon).", "Together these used 3.2 vCPU-hours.", "These runs were for 4 cuts of its faces together."]}}